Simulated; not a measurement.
{"property": "XPS core-level shifts at a defect", "host": "β-Ga₂O₃", "formula": "Ga2O3", "space_group": "C2/m", "defect": "Br on a site of O", "symbol": "Br_O(+1)", "charge": 1, "series": ["Core-level shifts of the host's atoms around a guest on a site of O in β-Ga₂O₃"], "method": "Every value is calculated by DFT, and not measured, in the plane-wave PAW program VASP 6.6.1. The cell has 170 sites, on a lattice from r²SCAN in our DFT code, with one mean-value k-point, a cutoff of 410 eV, a finer grid for the density than usual and the PAW files Br_GW, Ga_d_GW and O. The start is the lowest state of this charge in an earlier search of many sites, shapes and spins, in r²SCAN and HSE06. Its relaxation is in the meta-GGA r²SCAN, as a closed shell. That state's bonds, charges and core levels are used to choose at most three atoms, within 5.5 Å of the defect. On that structure, r²SCAN, the screened hybrid HSE06 and the GGA PBEsol give each one's binding energy as the difference of two total energies (ΔSCF), without and with a whole core hole. Its electron leaves the cell, the valence electrons relax, and the atoms and the other core electrons are held. The hole has no spin, and there is no spin–orbit coupling. Such an energy holds a constant of the PAW file, so only its shift is given, from a reference in the same supercell. Our own code aligns each cell with the perfect one by its far atoms' core levels, and takes out the potential of a charged defect's images, as Kumagai and Oba's point charges (Phys. Rev. B 89, 195205) in the crystal's calculated static permittivity. Bader charges are from critic2, with the smooth valence density summed in the whole density's basins, so they can differ from all-electron ones. The warm-ups start from neutral atoms' density, which in a charged cell draws a harmless warning from VASP's mixer (BRMIX).", "definitions": "A positive shift is to a higher binding energy. It's that between two peaks of one sample, with one Fermi level, in the limit of few defects. A defect that moves the Fermi level also moves all the peaks together, which isn't counted. A charged defect's own potential is counted, with no screening by free carriers or by a nearby defect of the other sign. The initial-state part is from the Kohn–Sham core level in the ground state, and the screening part is the rest, which is negative where the electrons screen the hole better than at the reference. The final state is the one that an SCF with a closed shell reached, and there are no satellites, widths or intensities. Few atoms lie beside a dilute defect, so a shift doesn't show that its peak could be seen. A small v is a vacancy.", "lab_check": "This method missed its lab check, whose mark was a mean miss of 25%. On 36 shifts of a host's atom with one or two known bonds changed, r²SCAN's mean miss was 0.63 eV, or 56% of the measured shifts' mean size (59% in HSE06 and 52% in PBEsol). Of the 34 that were measured at 0.3 eV or more, it gave 33 the right sign and 1 almost no shift, but it gave the smaller shift of Si–H in silicon the wrong sign. All are lines of O, C, Si, Ge or As, so no metal's line was checked, and none was measured at a lone defect in a bulk crystal. They are of the same bond at a surface, at an interface or in a film, where its strain, screening and charge differ. Our shift was too large in 13 of the 14 where our defect was charged (mostly O–H), and too small in 15 of the 22 where it was neutral. On 6 shifts between two forms of a guest, mostly in heavily doped or implanted samples, r²SCAN's mean miss was 2.55 eV (89%), with every sign right. Most of that miss is from two shifts in SiO₂ between forms of opposite charge, which it made about 2.5 times too large.", "known_error": "In our tests in r²SCAN, a cell about twice as large moved 35 shifts at 16 charged defects by a mean 0.02 eV (1.5% of their mean size) and at most 0.08, and 12 shifts at 6 neutral ones by a mean 0.04 eV (6%) and at most 0.15, at a deep defect in silicon. A cutoff of 600 eV with harder PAW files for the light elements moved 20 shifts by a mean 0.01 eV (0.7%). Like atoms' core levels in the perfect cells differ by up to 0.04 eV, and mostly by under 0.01, so a shift of under 0.1 eV means little. Searching 47 defects again, with three times the random moves, found a state that was over 0.1 eV lower at 5 of their 154 stable charges (3%), all in oxides.", "notes": ["A list of an atom's neighbours stops at twelve or fourteen, and may skip mere contacts, so more atoms can lie within its range of lengths.", "Br's own line isn't given, as this defect is the reference for Br's other forms in this crystal."], "lines": [{"line": "Ga 2p", "atom": "Ga2", "which": "the Ga whose bonds the defect changes most, or one of several such, which is on or near a site of its own, 2.4 Å from the nearest part of the defect", "neighbours_in_r²SCAN": "3 O at 1.80 to 1.82 Å and 1 Br at 2.40 Å", "Bader_charge_in_r²SCAN_e": 1.84, "against": "the line of Ga on the same kind of site in the perfect crystal", "shift_eV": {"r²SCAN": 0.96, "HSE06": 0.97, "PBEsol": 0.87}, "shift_from_the_mean_line_of_all_its_sites_eV": {"r²SCAN": 1.01, "HSE06": 1.02, "PBEsol": 0.94}, "agreement_between_methods": "The three methods agree on the sign. They span 0.10 eV, or 11% of their mean size.", "parts_in_r²SCAN_eV": {"initial_state": 1.17, "screening": -0.21}, "alignment_and_images_included_in_r²SCAN_eV": 0.37, "reference_sites_in_r²SCAN": [{"is_this_atom's": true, "share": 0.5, "neighbours": "4 O at 1.84 to 1.87 Å", "Bader_charge_e": 1.91, "shift_from_the_mean_eV": 0.04}, {"share": 0.5, "neighbours": "6 O at 1.94 to 2.08 Å", "Bader_charge_e": 2.0, "shift_from_the_mean_eV": -0.04}]}, {"line": "O 1s", "atom": "O9", "which": "of the O at and around the defect, the one with the largest initial-state shift, which is on or near a site of its own, 3.0 Å from the nearest part of the defect", "neighbours_in_r²SCAN": "4 Ga at 1.89 to 2.08 Å", "Bader_charge_in_r²SCAN_e": -1.3, "against": "the line of O on the same kind of site in the perfect crystal", "shift_eV": {"r²SCAN": 0.5, "HSE06": 0.51, "PBEsol": 0.47}, "shift_from_the_mean_line_of_all_its_sites_eV": {"r²SCAN": 0.6, "HSE06": 0.61, "PBEsol": 0.59}, "agreement_between_methods": "The three methods agree on the sign. They span 0.04 eV, or 8% of their mean size.", "parts_in_r²SCAN_eV": {"initial_state": 0.61, "screening": -0.11}, "alignment_and_images_included_in_r²SCAN_eV": 0.37, "reference_sites_in_r²SCAN": [{"is_this_atom's": true, "share": 0.33, "neighbours": "4 Ga at 1.87 to 2.08 Å", "Bader_charge_e": -1.31, "shift_from_the_mean_eV": 0.1}, {"share": 0.33, "neighbours": "3 Ga at 1.84 to 1.94 Å", "Bader_charge_e": -1.3, "shift_from_the_mean_eV": 0.12}, {"share": 0.33, "neighbours": "3 Ga at 1.84 to 1.94 Å", "Bader_charge_e": -1.3, "shift_from_the_mean_eV": -0.22}]}], "structure_in_r²SCAN": {"shape": "One Br lies 0.44 Å from a 3-fold site of O, with 4 Ga at 2.40 to 3.08 Å and 8 O at 2.83 to 3.07 Å. The site of O that holds Br is of kind 3 of 3, which has 3 Ga at 1.84 to 1.94 Å in the perfect crystal.", "largest_force_eV_per_Å": 0.02, "triplet_above_the_closed_shell_at_this_structure_and_k_point_eV": 3.6, "nearest_and_most_shifted_atoms": {"columns": "atom, x, y and z (Å from the defect's middle), Bader charge (e), and initial-state shift (eV; Ga 2p and O 1s) from its own site in the perfect crystal, or for one of the defect's own atoms from its reference", "rows": ["Br1 0.000 0.000 0.000 -0.53 –", "Ga2 -1.068 0.001 -2.153 +1.84 +1.17", "Ga3 -0.769 1.682 1.606 +1.93 +0.77", "Ga4 -0.761 -1.685 1.617 +1.93 +0.77", "O5 2.160 1.532 -0.989 -1.30 +0.21", "O6 2.163 -1.532 -0.983 -1.30 +0.19", "O7 1.191 1.562 2.144 -1.31 +0.36", "O8 1.189 -1.561 2.155 -1.30 +0.34", "O9 -0.868 0.004 2.824 -1.30 +0.61", "O10 0.565 0.000 -2.955 -1.29 +0.49", "O11 -1.870 -1.583 -1.847 -1.28 +0.54", "O12 -1.874 1.583 -1.849 -1.28 +0.55", "Ga13 2.539 -1.537 0.827 +1.91 +0.36", "Ga14 2.545 1.541 0.817 +1.91 +0.37", "O15 -0.369 3.076 0.303 -1.29 +0.34", "O16 -0.365 -3.079 0.314 -1.29 +0.34", "O17 -2.592 -1.530 1.093 -1.29 +0.49"]}, "primitive_cell_Å": ["0.0000 3.0398 0.0000", "-1.3888 0.0000 5.6410", "6.1283 -1.5199 0.0022"], "supercell_matrix": [[-2, -2, -1], [-4, 1, 0], [1, -1, -2]], "nearest_image_Å": 12.6}, "run_times": ["r²SCAN relaxation in VASP, with core levels and a triplet's single point (170 atoms): 1,687 s on 16 vCPUs (Intel Xeon).", "r²SCAN relaxation of the perfect cell in VASP, with core levels (170 atoms): 1,010 s on 16 vCPUs (AMD EPYC).", "r²SCAN single point in VASP, and its Bader charges in critic2, 2 runs (170 atoms): 614 to 628 s each on 16 vCPUs (AMD EPYC).", "r²SCAN single points without a core hole and with each, in VASP, from a semilocal warm-up, 3 runs (170 atoms): 1,488 to 2,180 s each on 16 vCPUs (AMD EPYC).", "HSE06 single point without a core hole, in VASP, from a semilocal warm-up, 2 runs (170 atoms): 2,408 to 3,080 s each on 16 vCPUs (AMD EPYC, Intel Xeon).", "HSE06 single point with a core hole, in VASP, from a semilocal warm-up, 7 runs (170 atoms): 2,048 to 3,689 s each on 16 vCPUs (AMD EPYC, Intel Xeon).", "PBEsol single points without a core hole and with each, in VASP, from a semilocal warm-up, 3 runs (170 atoms): 679 to 842 s each on 16 vCPUs (AMD EPYC).", "PBEsol single point without a core hole, in VASP, from a semilocal warm-up (170 atoms): 371 s on 16 vCPUs (AMD EPYC)."]}